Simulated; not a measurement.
{"step": "Si–H + HCl → Si–Cl + H₂", "site": "a dangling bond on Si, backed by three O", "place": "3.6 Å into the amorphous SiO₂ from interface 2, Si(001) under SiO₂", "stack": "SiO₂ on Si(001) (model 3)", "series": ["a molecule that takes the H off one passivated site (at H113, a dangling bond on Si, backed by three O) in a stack of SiO₂ on Si(001) (model 3), by the molecule", "the step X–H + HCl → X–Cl + H₂ (X is the site's own atom), at the dangling bonds in a stack of SiO₂ on Si(001) (model 3)", "X–H + HCl → X–Cl + H₂ (X is the site's own atom), at the dangling bond that H113 leaves in a stack of SiO₂ on Si(001) (model 3), and in stacks of the same bonding, by the channel's share of Ge"], "model": "The clean cell has 208 atoms and is 10.9 × 10.9 Å in the plane. It repeats 18 Å of Si and 12 Å of amorphous SiO₂, with no vacuum. In the plane the Si has r²SCAN's lattice constant (a = 5.444 Å). The film is one small, fully bonded network of about 2.2 g/cm³, which stands in for the glass. The channel's atoms with one, two and three bonds to O number 2, 5 and 2 at interface 1, and 2, 5 and 0 at interface 2. The cell is one of 48 networks that were annealed by switching bonds under a model of springs, with six H atoms on chosen sorts of site. The learned potential PET-MAD relaxed the lowest, and r²SCAN chose among eight for a low energy, a clean gap, a small field in the channel and a usual density. The cell was aged until 47 anneals and pushes with PET-MAD proposed nothing that r²SCAN put 0.01 eV lower. r²SCAN then relaxed its atoms and its period. A real interface has many local structures, and this is only one. The disorder of so small a cell leaves a built-in field of about 0.5 V/nm in the film, in HSE06, which shifts its levels with depth.", "method": "Plane-wave PAW DFT in our DFT code, with waves that fade out about a cutoff of 510 eV and end at 561, the one k-point (¼, ¼, ¼) and 0.01 eV of Gaussian smearing. A model of springs sketched routes for this step, with its possible partners and the sides from which they meet. A learned potential followed those, and proposed 2 routes. The meta-GGA r²SCAN took a single point at each one's top, and relaxed the ends of each, with all atoms free in a fixed lattice. It ran a climbing-image nudged elastic band of five inner images on 1 of them. The screened hybrid HSE06 then relaxed that route's ends and band again. The values in the double range-separated hybrid HISS are single points on HSE06's structures. The values in r²SCAN+rVV10 and the GGA RPBE are single points on r²SCAN's structures. The periodic images of each stage's fitted dipole are removed by this study's own model of layered dielectrics. Every functional's start, top and end were solved with a search for lower electronic states. This is one step at one site of one model, and another mechanism can be lower. The energies have no vibrations, tunnelling or temperature.", "known_errors": "Against 10 measured activation energies of H₂'s reaction with dangling bonds and of the H's loss, with zero-point terms, HSE06 was 0.35 eV off on average (16% of their size). That missed our marks, but beat predicting no change between like cases. The others' mean misses were: HISS 0.36 eV (17%), r²SCAN 0.39 eV (18%). At the Si and Ge of a channel, its barriers counted from H₂ in the gas were on average 0.33 eV too low (21%), and its energies to free an H atom 0.48 eV too high (18%). Some of the measured barriers count from H₂ dissolved in the oxide, which could move that first error by 0.1 eV (6%) either way. Those are all in Si, SiGe, SiC or SiO₂, and no other material's, passivant's or step's energy was checked. In 162 cases drawn at random, a wider search from another seed found a top over 0.1 eV lower in r²SCAN for 11, by up to 1.05 eV (65% of its barrier). In 124 cases, VASP's r²SCAN barrier on the same structures differed by 0.01 eV on average (0.9%). A site alone was relaxed once from the clean stack's structure, with no search for lower forms. ", "conventions": "The reaction energy is the end's less the start's. Each is this route's own local minimum, with the reactants or the products side by side, and their lowest form can lie well under it. Atoms keep their numbers in the clean stack, but for added ones and the site's own H, which follow those, and z runs across the layers. Each near atom is given in one periodic image, so a bond may cross the cell's edge. An IAO charge is an atom's charge in our DFT code's intrinsic atomic orbitals.", "bonds_in_HSE06": {"broken": ["Si112–H209", "Cl210–H211"], "formed": ["Si112–Cl210", "H209–H211"]}, "barrier_eV": {"HSE06": 1.67, "HISS": 1.85, "r²SCAN": 1.58, "r²SCAN+rVV10": 1.57, "RPBE": 1.48}, "reverse_barrier_eV": {"HSE06": 2.06, "HISS": 2.25, "r²SCAN": 2.07, "r²SCAN+rVV10": 2.08, "RPBE": 1.86}, "reaction_energy_eV": {"HSE06": -0.39, "HISS": -0.4, "r²SCAN": -0.5, "r²SCAN+rVV10": -0.52, "RPBE": -0.38}, "eV over the neutral passivated site alone and HCl in the gas": {"start": {"HSE06": 0.11, "HISS": 0.06, "r²SCAN": -0.08, "r²SCAN+rVV10": -0.33, "RPBE": 0.47}, "top": {"HSE06": 1.78, "HISS": 1.91, "r²SCAN": 1.5, "r²SCAN+rVV10": 1.24, "RPBE": 1.95}, "end": {"HSE06": -0.28, "HISS": -0.34, "r²SCAN": -0.57, "r²SCAN+rVV10": -0.85, "RPBE": 0.09}}, "eV over the neutral passivated site alone and H₂ in the gas": {"start": {"HSE06": 0.77, "HISS": 0.74, "r²SCAN": 0.79, "r²SCAN+rVV10": 0.71, "RPBE": 1.02}, "top": {"HSE06": 2.45, "HISS": 2.59, "r²SCAN": 2.37, "r²SCAN+rVV10": 2.27, "RPBE": 2.5}, "end": {"HSE06": 0.39, "HISS": 0.35, "r²SCAN": 0.29, "r²SCAN+rVV10": 0.19, "RPBE": 0.64}}, "reaction_energy_between_the_separated_parts_eV": {"HSE06": -0.67, "HISS": -0.68, "r²SCAN": -0.87, "r²SCAN+rVV10": -1.03, "RPBE": -0.56}, "agreement_of_the_functionals": {"spread_of_the_barrier": "0.37 eV, or 22% of HSE06's barrier", "all_give_the_reaction_energy_one_sign": true}, "paths": {"HSE06": {"distance_along_it_angstrom": [0.0, 1.27, 2.28, 3.57, 4.92, 6.33, 7.91], "uncorrected_energy_eV": [0.0, 0.17, 0.18, 0.4, 1.67, -0.09, -0.39], "lengths_angstrom": {"Si112–H209": [1.46, 1.46, 1.46, 1.47, 1.64, 2.36, 2.87], "Si112–Cl210": [3.63, 3.62, 3.58, 3.55, 2.6, 2.06, 2.03], "H209–H211": [3.2, 2.65, 2.11, 1.46, 0.97, 0.74, 0.74], "Cl210–H211": [1.3, 1.28, 1.28, 1.29, 1.56, 2.33, 2.83]}}, "r²SCAN": {"distance_along_it_angstrom": [0.0, 1.55, 3.11, 5.38, 6.96, 8.37, 9.99], "uncorrected_energy_eV": [0.0, 0.14, 0.02, 0.32, 1.58, -0.16, -0.5], "lengths_angstrom": {"Si112–H209": [1.46, 1.46, 1.46, 1.47, 1.64, 2.38, 2.89], "Si112–Cl210": [3.66, 3.63, 3.64, 3.64, 2.63, 2.06, 2.04], "H209–H211": [3.23, 2.76, 3.03, 1.47, 0.97, 0.74, 0.74], "Cl210–H211": [1.31, 1.28, 1.29, 1.29, 1.58, 2.34, 2.84]}}}, "hydrogen's_vibrations_in_r²SCAN": {"moving_atoms_with_all_others_held": ["H209", "H211"], "harmonic_modes_per_cm": {"start": [485, 571, 821, 867, 2317, 2509], "top": ["586i", 639, 1018, 1095, 1576, 2001], "end": [267, 353, 374, 464, 604, 4468]}, "zero_point_energy_to_add_eV": {"barrier": {"H": -0.077, "D": -0.054}, "reverse_barrier": {"H": -0.012, "D": -0.009}, "reaction_energy": {"H": -0.064, "D": -0.046}}}, "rates": {"about": "Estimates as (kT/h) exp(−barrier/kT), with any zero-point term above, and with no entropy or tunnelling. They are for atoms that already lie as at that end, so the supply of a reactant isn't in them. A barrier under 0.15 eV has none, nor has a path with no top between its ends, or an end that is held or that lies over a dip. The isotope ratio is from the harmonic partition functions of the modes above. An error of 0.1 eV is a factor of 18 at 125 °C, and of 6 at 400 °C.", "forward at 125 °C": {"log10_per_second": {"HSE06": -7.2, "HISS": -9.5, "r²SCAN": -6.1, "r²SCAN+rVV10": -6.0, "RPBE": -4.8}, "spread_in_decades": 4.7, "rate_over_that_with_D_for_every_moving_H": 2.4}, "forward at 400 °C": {"log10_per_second": {"HSE06": 1.2, "HISS": -0.1, "r²SCAN": 1.9, "r²SCAN+rVV10": 2.0, "RPBE": 2.6}, "spread_in_decades": 2.7, "rate_over_that_with_D_for_every_moving_H": 1.9}, "reverse at 125 °C": {"log10_per_second": {"HSE06": -13.0, "HISS": -15.4, "r²SCAN": -13.1, "r²SCAN+rVV10": -13.3, "RPBE": -10.5}, "spread_in_decades": 4.9, "rate_over_that_with_D_for_every_moving_H": 2.1}, "reverse at 400 °C": {"log10_per_second": {"HSE06": -2.2, "HISS": -3.6, "r²SCAN": -2.3, "r²SCAN+rVV10": -2.3, "RPBE": -0.7}, "spread_in_decades": 2.9, "rate_over_that_with_D_for_every_moving_H": 2.1}}, "electrons_in_HSE06": {"gap of Si, eV": 1.13, "start": {"iao_charges": {"H209": -0.17, "Cl210": -0.26, "H211": 0.24, "Si112": 1.58}, "localised orbitals over the valence edge of Si": [{"eV": -3.04, "spin": "both", "filling": 1.0, "largest_shares": {"Cl210": 0.77}}, {"eV": -2.92, "spin": "both", "filling": 1.0, "largest_shares": {"Cl210": 0.48, "H209": 0.08}}]}, "top": {"iao_charges": {"H209": -0.11, "Cl210": -0.39, "H211": 0.18, "Si112": 1.68}, "localised orbitals over the valence edge of Si": [{"eV": -3.11, "spin": "both", "filling": 1.0, "largest_shares": {"Cl210": 0.76}}, {"eV": -2.75, "spin": "both", "filling": 1.0, "largest_shares": {"Cl210": 0.28, "H209": 0.15, "H211": 0.07, "O151": 0.05}}]}, "end": {"iao_charges": {"H209": -0.01, "Cl210": -0.31, "H211": 0.01, "Si112": 1.68}}}, "ends_in_HSE06": {"start": [{"atom": "H209", "bonds_angstrom": {"Si112": 1.458}}, {"atom": "Cl210", "bonds_angstrom": {"H211": 1.303}}, {"atom": "H211", "bonds_angstrom": {"Cl210": 1.303}}, {"atom": "Si112", "bonds_angstrom": {"H209": 1.458, "O195": 1.617, "O199": 1.623, "O151": 1.64}, "bond_angles_degrees": [105.8, 107.4, 108.7, 109.3, 112.5, 113.3]}], "end": [{"atom": "H209", "bonds_angstrom": {"H211": 0.739}}, {"atom": "Cl210", "bonds_angstrom": {"Si112": 2.033}}, {"atom": "H211", "bonds_angstrom": {"H209": 0.739}}, {"atom": "Si112", "bonds_angstrom": {"O195": 1.606, "O199": 1.613, "O151": 1.627, "Cl210": 2.033}, "bond_angles_degrees": [106.7, 107.0, 109.7, 109.8, 110.0, 113.4]}]}, "near_atoms_in_HSE06_angstrom": {"start": {"H211": [-0.8, 1.24, -2.72], "H209": [-0.26, -0.32, 0.02], "Cl210": [0.0, 0.21, -2.65], "Si112": [-1.0, -1.53, 0.38], "O199": [-2.12, -1.1, 1.47], "O151": [0.07, -2.64, 0.95], "O178": [-0.01, 2.57, 1.17], "O195": [-1.72, -2.21, -0.89], "O202": [2.22, 1.38, 1.64], "O143": [2.26, -2.12, -0.37], "Si130": [1.39, -3.31, 0.32], "Si133": [1.42, 2.76, 1.88], "O161": [1.95, -0.77, 3.18], "Si120": [3.0, 0.16, 2.37], "Si129": [-3.05, -0.21, 2.45], "H115": [-1.23, 3.35, -2.31], "O154": [-2.21, 0.27, 3.75], "Si121": [-2.47, -2.84, -2.16], "H111": [-0.79, 2.29, 3.6], "O145": [-2.47, -1.78, -3.37], "O114": [-1.57, 2.82, -3.04], "O158": [2.12, 2.47, -3.45], "O205": [0.19, -2.6, 4.05], "O187": [1.23, 3.07, 3.46], "Si4": [1.31, -1.48, 4.52], "Si1": [-1.34, 1.37, 4.59], "O206": [1.78, -1.69, -4.65], "Si127": [1.59, 2.31, -4.97], "O172": [1.54, 0.79, -5.52], "Si124": [-1.35, 3.34, -4.57], "O157": [0.11, 2.93, -5.13], "Si10": [0.2, 0.13, 5.85], "O177": [-2.48, 2.57, -5.41]}, "top, those over 0.1 Å from the start": {"H211": [0.0, 0.0, 0.0], "H209": [-0.04, -0.33, 0.92], "Cl210": [-0.26, 0.12, -1.54], "O199": [-2.19, -0.99, 1.3], "O195": [-1.75, -2.3, -0.85], "H115": [-1.22, 3.13, -2.33], "O154": [-2.11, 0.29, 3.65], "O145": [-2.37, -1.77, -3.37], "O114": [-1.73, 2.83, -3.08], "O172": [1.51, 0.75, -5.41]}, "end, those over 0.1 Å from the start": {"H211": [-0.11, 0.46, 1.92], "H209": [0.03, -0.11, 2.38], "Cl210": [-0.37, -0.06, -0.85], "Si112": [-1.15, -1.6, 0.22], "O199": [-2.15, -1.03, 1.35], "O151": [0.06, -2.51, 0.84], "O195": [-1.95, -2.53, -0.82], "O161": [2.08, -0.78, 3.23], "H115": [-1.21, 3.21, -2.33], "Si121": [-2.55, -2.95, -2.24], "O145": [-2.36, -1.81, -3.35], "O172": [1.52, 0.7, -5.39]}}, "run_times": ["r²SCAN relaxation in our DFT code (208 atoms): 37 s on 16 vCPUs (AMD EPYC).", "r²SCAN single point with a search for lower states in our DFT code, 5 runs (208 to 210 atoms): 67 to 272 s each on 16 vCPUs (AMD EPYC, Intel Xeon 6975P-C, Intel Xeon Platinum 8259CL).", "sketches of the reaction's routes from a model of springs: 5 s on 2 vCPUs (AMD EPYC).", "searches for saddles and their ends with a learned potential, and not DFT (210 atoms): 162 s on one shared H100.", "r²SCAN single point in our DFT code, 2 runs (210 atoms): 36 to 72 s each on 16 vCPUs (AMD EPYC, Intel Xeon).", "r²SCAN relaxation of a reaction's end in our DFT code, 5 runs (208 to 210 atoms): 44 to 122 s each on 16 vCPUs (AMD EPYC, Intel Xeon).", "r²SCAN elastic band in our DFT code (210 atoms): 3,779 s on 16 vCPUs (Intel Xeon).", "HSE06 relaxation in our DFT code (208 atoms): 17 s on one H200.", "HSE06 single point with a search for lower states in our DFT code (208 atoms): 27 s on one H200.", "HSE06 relaxation of a reaction's end in our DFT code, 2 runs (210 atoms): 182 to 273 s each on 16 vCPUs (AMD EPYC).", "HSE06 elastic band in our DFT code (210 atoms): 4,462 s on 16 vCPUs (Intel Xeon).", "HSE06 single point with a search for lower states in our DFT code, 4 runs (208 to 210 atoms): 584 to 1,113 s each on 16 vCPUs (AMD EPYC, Intel Xeon).", "HSE06 relaxation of a reaction's end in our DFT code (208 atoms): 12 s on one H100.", "HISS single point with a search for lower states in our DFT code, 4 runs (208 to 210 atoms): 767 to 4,051 s each on 16 vCPUs (AMD EPYC, Intel Xeon).", "HISS single point with a search for lower states in our DFT code (208 atoms): 50 s on one H200.", "RPBE single point with a search for lower states in our DFT code, 5 runs (208 to 210 atoms): 53 to 96 s each on 16 vCPUs (AMD EPYC, AMD EPYC 9755, Intel Xeon, Intel Xeon 6975P-C).", "r²SCAN+rVV10 single point with a search for lower states in our DFT code, 5 runs (208 to 210 atoms): 80 to 237 s each on 16 vCPUs (AMD EPYC, Intel Xeon).", "r²SCAN displacements of hydrogen in our DFT code, 3 runs (210 atoms): 183 to 414 s each on 16 vCPUs (AMD EPYC, Intel Xeon)."]}